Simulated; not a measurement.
{"formula": "SrMgCu2Ge2", "space_group": "P-3m1", "property": "optical response and colour of a metal", "method": {"name": "r²SCAN", "program": "dft", "known_error": "In our tests on 21 metals, its reflectance near 633 nm missed the measured one by 4 percentage points in the median, but by 19 to 28 in copper, TiN and AuAl₂, and in an earlier test by 38 in VN."}, "notes": ["The spectrum is that of independent particles, without local fields or spin–orbit coupling. The free electrons' damping isn't calculated, but taken as 0.1 eV. The transitions between bands are smeared by 0.1 eV, and their lifetimes, which would smooth peaks and dips, are left out.", "A reflectance is a flat surface's at normal incidence, and the colour is that of its mirror reflection in daylight. They and ε are means over polarisations. The film is free-standing and has that mean ε, and the sunlight is AM1.5G. The sphere is far smaller than the wavelength, and a value for a range is a mean over photon energy. The dip is the lowest clear local minimum from 390 to 750 nm, and its place is only rough.", "r²SCAN puts the filled d bands of Cu too high, so any transitions from them begin too low, in a true metal by some tenths of an eV.", "The lowest plasmon is taken as the first energy at which ε₁ rises through zero with an ε₂ under 2, or under 5 if that zero is sharp. The strongest peak of energy loss can lie far higher."], "values": {"unscreened_plasma_energy_of_free_electrons_eV": 4.72, "least_unscreened_plasma_energy_over_polarisations_eV": 4.05, "polarisation_of_plasmon_and_onset": "across c", "lowest_plasmon_eV": 1.9, "interband_onset_eV": null, "width_of_clear_window_above_plasmon_eV": 0.0, "reflectance_percent": {"450 nm": 41, "550 nm": 33, "633 nm": 30, "650 nm": 35}, "permittivity_at_633_nm": {"ε1": 0.91, "ε2": 6.5}, "dip_in_reflectance": {"wavelength_nm": 610, "reflectance_percent": 29}, "interband_ε2": {"0.5 eV": 41, "0.75 eV": 21, "1 eV": 14, "1.25 eV": 15, "1.5 eV": 11, "2 eV": 5.9, "3 eV": 15, "5 eV": 8.3}, "colour_CIELAB": {"L*": 64, "a*": -1, "b*": -9, "C*": 10}, "sunlight_absorbed_by_an_opaque_piece_percent": 48, "daylight_through_a_10_nm_film_percent": 46, "width_of_hyperbolic_range_eV": 0.0, "absorption_of_a_small_sphere_in_water_um2_per_um3": {"400 to 700 nm": 16, "700 to 1350 nm": 10}, "mean_interband_ε2_from_800_to_2500_nm": 18}, "structure": {"cell": {"a": 4.234, "c": 7.34}, "sites": [["Sr", "1a", 0, 0, 0], ["Mg", "1b", 0, 0, 0.5], ["Cu", "2d", "1/3", "2/3", 0.3353], ["Ge", "2d", "1/3", "2/3", 0.7095]], "relaxed_in": "r²SCAN", "starting_structure": "a calculated one from the Alexandria database"}, "ground_state": {"method": "r²SCAN", "program": "dft", "energy_above_hull_meV_per_atom": 46, "magnetic_order": "none"}, "notes_on_the_results": {"notes": ["The free electrons' plasma energy is 4.72 eV (5.0 across c and 4.1 along c). The plasmon is given for light polarised across c, where the crystal conducts best. With the transitions between bands, the lowest plasmon lies at 1.90 eV, where that polarisation's ε₁ rises through zero and ε₂, with the free electrons' part, is 4.9. With such a loss a zero counts only if its width is under a fifth of its energy, and this one's width is 0.37 eV. By axis, the lowest plasmons are: 1.90 eV across c and none under 8 eV (a zero at 1.01 eV is too damped) along c.", "Up to 8 eV, the mean ε₂ of the transitions between bands has a local peak of 15 at 3.0 eV. For light polarised across c, the ε₂ of the transitions between bands is already over 1 at 0.3 eV, the lowest energy that is looked at, so no onset is given. It is over 1 at the plasmon, so no clear window, in which it would stay under 1, opens there.", "At 633 nm, by axis, ε is 1.7 + 4.6i across c and −0.63 + 10i along c. Depending on the polarisation, it reflects 24% across c and 44% along c, a contrast of 21 points by the unrounded values.", "Between 0.5 and 5 eV, a small sphere of it in water absorbs with its most prominent peak at 1.82 eV, where its cross-section for each volume is 26 μm² per μm³ and ε is −1.9 + 5.5i for the polarisation that absorbs most. By 5 eV that cross-section has risen further, to 64. The sphere's plasmon needs ε₁ near −3.5 and a small ε₂.", "From 3.15 eV to 4.46 eV, ε₁ is negative for one polarisation and positive for another, and that is the widest of several such stretches. But to count as hyperbolic it has to be larger in size than ε₂ in both, and no such range is 0.05 eV wide. Within that stretch it comes nearest at 4.35 eV, where ε is −2.6 + 9.8i across c and 3.9 + 14i along c."]}, "run_times": {"this_property": ["r²SCAN single point with independent-particle optics (6 atoms, 600 k-points, 83 bands, k·p interpolation between the k-points): 47 s on 4 vCPUs (AMD EPYC)."]}}